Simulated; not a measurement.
{"formula": "SrSe2O5", "space_group": "P-1", "property": "Seebeck coefficient against doping and temperature", "of": {"carriers": "holes"}, "method": {"name": "Boltzmann equation at a constant relaxation time, on HSE06's bands with spin–orbit coupling, as our own script fitted them to its levels and r²SCAN's", "program": "The DFT code and BoltzTraP2 26.3.1", "known_error": "In our only tests with gaps over 1 eV in r²SCAN, on three oxides and TiCoSb, whose gaps reach 2.2 eV, it fell short of all 14 measured coefficients, typically by a third. Our checks add no k-points between the lines that a note describes, so a value can occasionally be off by several times what they show, above all where many bands cross near an edge, as in a supercell."}, "notes": ["Each mass is that of one parabolic band with as many holes and the same conductivity or Seebeck coefficient.", "The values without an axis are for grains of all orientations side by side. In so low a symmetry the axes are the conductivity's principal ones, which are found anew at each doping and temperature.", "While one sign of carrier conducts, the coefficient depends on how the relaxation time changes with energy, and not on its length. The second set of values has scattering in proportion to the density of states, which in doped crystals missed measurements by more, nearly always falling short, and sometimes had the wrong sign.", "The highest power factor is sought among the dopings of 10¹⁷ to 10²¹ per cm³ that give the coefficient the carriers' own sign, and leave the Fermi level within 0.5 eV of the gap.", "Doping only moves the Fermi level in the static crystal's bands, which is crude at 10²¹ per cm³. Phonon drag and polarons are left out, and whether the crystal can be so doped or so heated isn't calculated.", "The remaining notes are on the crystal's structure and ground state.", "The gap in r²SCAN is typically 20 to 30% too narrow, by our tests."], "caution": "Some of these results are doubtful; see the notes after them.", "values": {"net_doping_per_cm3": [1e+18, 1e+19, 1e+20, 1e+21], "seebeck_coefficient_microvolt_per_K": {"300 K": [666, 468, 270, 86], "600 K": [741, 543, 345, 154], "900 K": [780, 582, 384, 188]}, "seebeck_coefficient_with_scattering_by_density_of_states_microvolt_per_K": {"300 K": [627, 428, 230, 39], "600 K": [701, 502, 304, 113], "900 K": [747, 549, 351, 156]}, "seebeck_coefficient_by_axis_microvolt_per_K": {"best conducting": {"300 K": [663, 464, 267, 83], "600 K": [735, 537, 339, 147], "900 K": [774, 575, 377, 181]}, "second": {"300 K": [664, 466, 269, 92], "600 K": [750, 552, 354, 166], "900 K": [789, 591, 392, 196]}, "third": {"300 K": [682, 483, 285, 85], "600 K": [746, 548, 349, 155], "900 K": [785, 587, 388, 193]}}, "conductivity_over_relaxation_time_1e18_per_ohm_m_s": {"300 K": [0.005, 0.05, 0.48, 3.4], "600 K": [0.0028, 0.028, 0.28, 2.3], "900 K": [0.002, 0.02, 0.19, 1.7]}, "conductivity_over_relaxation_time_by_axis_1e18_per_ohm_m_s": {"best conducting": {"300 K": [0.0082, 0.082, 0.79, 5.4], "600 K": [0.0045, 0.045, 0.44, 3.5], "900 K": [0.003, 0.03, 0.3, 2.6]}, "second": {"300 K": [0.0043, 0.042, 0.41, 2.8], "600 K": [0.0025, 0.025, 0.24, 2.0], "900 K": [0.0018, 0.018, 0.18, 1.6]}, "third": {"300 K": [0.0025, 0.025, 0.25, 1.9], "600 K": [0.0015, 0.015, 0.15, 1.2], "900 K": [0.0011, 0.011, 0.11, 0.93]}}, "fermi_level_below_the_valence_band_top_eV": {"300 K": [-0.15, -0.09, -0.03, 0.05], "600 K": [-0.36, -0.24, -0.12, 0.02], "900 K": [-0.58, -0.4, -0.22, -0.03]}, "conductivity_mass_in_electron_masses": {"300 K": [5.6, 5.7, 5.8, 8.4], "600 K": [9.9, 9.9, 10, 12], "900 K": [14, 14, 15, 17]}, "seebeck_mass_in_electron_masses": {"300 K": [3.8, 3.8, 3.7, 3.0], "600 K": [3.4, 3.4, 3.4, 3.2], "900 K": [3.1, 3.1, 3.1, 2.9]}, "highest_power_factor_over_relaxation_time_1e10_W_per_m_K2_s": {"300 K": 4.3, "600 K": 5.6, "900 K": 5.9}, "doping_at_that_power_factor_per_cm3": {"300 K": 3e+20, "600 K": 7e+20, "900 K": 9e+20}, "seebeck_coefficient_at_that_power_factor_microvolt_per_K": {"300 K": 186, "600 K": 188, "900 K": 194}, "gap_of_these_bands_eV": 4.74}, "structure": {"cell": {"a": 6.932, "b": 6.993, "c": 10.909, "alpha": 85.22, "beta": 81.45, "gamma": 79.67}, "sites": [["Sr", "2i", 0.1838, 0.1081, 0.2567], ["Sr", "2i", 0.3058, 0.142, 0.6079], ["Se", "2i", 0.0826, 0.6645, 0.1211], ["Se", "2i", 0.1987, 0.6607, 0.4589], ["Se", "2i", 0.3743, 0.2306, 0.9331], ["Se", "2i", 0.3822, 0.6654, 0.714], ["O", "2i", 0.0321, 0.2754, 0.4726], ["O", "2i", 0.038, 0.7887, 0.2513], ["O", "2i", 0.1629, 0.402, 0.877], ["O", "2i", 0.1852, 0.8385, 0.7339], ["O", "2i", 0.1973, 0.4472, 0.1645], ["O", "2i", 0.2598, 0.0683, 0.0199], ["O", "2i", 0.2928, 0.8673, 0.4459], ["O", "2i", 0.3163, 0.528, 0.5956], ["O", "2i", 0.4495, 0.212, 0.3691], ["O", "2i", 0.4696, 0.1297, 0.7991]], "relaxed_in": "r²SCAN", "starting_structure": "a calculated one from the Materials Project"}, "ground_state": {"method": "r²SCAN", "program": "dft", "energy_above_hull_meV_per_atom": 0, "magnetic_order": "none"}, "notes_on_the_results": {"notes": ["The holes are so heavy that they may hop rather than move in bands, which the calculation assumes.", "The bands are r²SCAN's, corrected by a fit to HSE06's own levels at 36 k-points. Near the edges the fit misses a point that is left out of it by about 6 meV, on average.", "The bands have a gap of 4.74 eV, against a gap of 3.76 eV in r²SCAN with spin–orbit coupling.", "Within 0.3 eV of their top, the valence bands have maxima at the zone-boundary point k = (0, 0.5, 0.5) (one valley), at the zone-boundary point k = (0, 0.5, 0) (one valley, 0.11 eV lower), at a point near k = (0.23, 0.43, 0.11) (2 valleys, 0.18 eV lower) and at a point near k = (0.12, −0.03, 0.17) (2 valleys, 0.29 eV lower). Here k is in the reciprocal axes of the conventional cell. Valleys with a barrier of under 15 meV between them count as one. Where two bands cross, the interpolation can make the crossing look like a valley.", "The sums count the calculated bands' states within 1.2 eV of the band edges, with BoltzTraP2's limit on the Fermi function's argument (fd._FD_XMAX) set to 60. For the second set, our script finds the mean squared velocity at each energy in bins of 0.005 meV, on up to eight randomly shifted k-meshes.", "BoltzTraP2 interpolated the bands from 381 k-points that symmetry leaves distinct, and misses further points near the edges by about 1 meV. The crystal's lattice planes lie up to 10.8 Å apart, so each k-point near a band edge was put on a line of 12 across the zone, at right angles to those planes. As a check, the sums were repeated with lines of half as many, and with a Fourier series that is smoother from one line to the next, each time with other random shifts. That changes the given tables of Seebeck coefficients and conductivities by 3% or less, with a coefficient's size taken as at least 86 μV/K and at most 500."]}, "run_times": {"this_property": ["r²SCAN+SOC single point with band energies, 5 runs (32 atoms, 24 k-points): from 36 s (bands at 6 k-points) to 90 s (bands at 46 k-points) on 16 vCPUs (AMD EPYC), summing to 5.3 min.", "Gaussian-process model of a hybrid's correction to the bands, 3 runs: 1 to 2 s each on 4 vCPUs (AMD EPYC), summing to 4 s.", "HSE06+SOC single point with band energies, 5 runs (32 atoms, 8 k-points, bands at 6 k-points, light settings): 1.7 to 2.0 min each on 32 vCPUs (AMD EPYC), summing to 9.3 min.", "r²SCAN+SOC single point with band energies, 5 runs (32 atoms, 24 k-points): from 2.5 min to 4.5 min (both of those: bands at 55 k-points) on 16 vCPUs (Intel Xeon), summing to 18 min.", "BoltzTraP2, band interpolation and Boltzmann transport, 3 runs (32 atoms, 18 bands): from 14 s (192 irreducible k-points) to 16 s (381 irreducible k-points) on 4 vCPUs (AMD EPYC), summing to 46 s.", "BoltzTraP2, band interpolation and search for valleys (32 atoms, 18 bands, 114 irreducible k-points): 3 s on 4 vCPUs (AMD EPYC).", "Together these used 11 vCPU-hours."]}}